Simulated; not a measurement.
{"material": "amorphous SiO₂/largely crystalline HfO₂ with an oxide layer of 50% Cs and 50% Hg", "family": "dipole layers between amorphous silica and largely crystalline hafnia", "design": {"dopant": "Hg", "codopant": "Cs", "share": 50}, "added_cations_1e14_per_cm2": {"Cs": 3.63, "Hg": 3.63}, "method": "Learned potentials made this structure. NEP89 quenched the two films, and PET-MAD relaxed them, and then, with every mass set to 25 u, melted the middle of the stack at 5000 K, held it at 3200 K for 4.5 ps, cooled it to 1400 K in 9 ps and then to 100 K, and relaxed it. r²SCAN at 500 eV (PAW, Γ point, dipole correction) then relaxed it for up to 12 steps, towards 0.12 eV/Å. Atoms tagged 0 stayed where the potentials put them, and those tagged 2 moved as one body. The undoped stacks' and crystalline oxides' values were calculated beforehand in the DFT code, with the same PAW files. A threshold shift is the vacuum step of a blank, which is the same stack with a layer of HfO₂, less this stack's.", "check_against_measurements": "This method missed its check: for six elements, differences between mean shifts were 0.32 V off, where 0.25 was allowed and predicting no change gives 0.44. That supports a large change's direction, and not its size. The other quantities are unchecked. No measured shift was compared for Cs. No measured shift was compared for Hg.", "limits": "There is no silicon channel, gate metal or fixed charge, and the layer was put at the interface by hand. The potentials have no explicit long-range electrostatics. PET-MAD's energies favour large dipoles more than r²SCAN's do, so it probably exaggerates differences between layers. The slab's free faces can set its gap. The melt's height is fixed by an assumed volume for each oxide, which the added thickness mostly repeats.", "note": "This is one small glass. Its step scatters from glass to glass by 0.6 to 1.2 V, depending on the layer, so only the mean of many is a prediction. A state's shares are as the DFT code divides it among the atoms, and another division would give other shares.", "zero_of_the_shifts": "The blank only adds HfO₂ to HfO₂, which should shift nothing, yet its vacuum step lies 0.26 ± 0.05 V from that of the stack with no layer, for an unknown cause. So the zero of these shifts is unsure by about that much, and those from the blank were mostly more negative than the measured ones.", "threshold_shift_of_all_cells_V": {"mean": -1.656, "standard_error": 0.107, "cells": 99, "mean_from_the_stack_with_no_layer": -1.392}, "r2SCAN": {"vacuum_step_hafnia_less_silica_eV": -0.622, "slab_gap_eV": 1.621, "highest_filled_state_shares": {"Si": 0.06, "O": 0.94, "Hf": 0.0, "Cs": 0.0, "Hg": 0.0}, "lowest_empty_state_shares": {"Si": 0.03, "O": 0.47, "Hf": 0.05, "Cs": 0.03, "Hg": 0.42}, "threshold_shift_V": -0.979, "largest_force_left_eV_per_angstrom": 0.938, "dopants": {"Cs": {"effective_coordination_number": 4.35, "oxygen_bond_angstrom": 3.012, "share_of_its_oxygens_on_Si": 0.58, "share_of_its_oxygens_on_Hf": 0.37}, "Hg": {"effective_coordination_number": 2.05, "oxygen_bond_angstrom": 1.99, "share_of_its_oxygens_on_Si": 0.29, "share_of_its_oxygens_on_Hf": 0.57}}, "Si_O_Si_bridges": 46, "oxygens_on_one_Si": 4, "O_O_bonds": 0}, "structure_from_the_learned_potentials": {"cell_angstrom": [10.5, 10.5, 30.0], "elements": "Si Si Si Si O Si O O O O O O O O Si O Si O O O O Si Si O Si O Si Si O Si O Si O O Si O O Si Si O Si O O O Si O Si O O O O O O O O Si O O O Si O O O O O O Si O O O Si O O O O Hf Hf Hf O O Hf O Hf O Hf O O Hf O O Hf Hf O O Hf Hf O O Hf Hf O O O O Hf O O Hf O Hf O O Hf O O O O O O O Hf O O O O Hf Hf O O O O O Hf Hf O O O O O O O O Hf Hf Cs O O Hg Hg O Cs O Hg Hg O O Cs Cs", "tags": "10110101010010101001100110010000001010010001110011011111001011010101111012222222211112211112212111111122111221212121221211121121221112221212222211111111111111", "positions_angstrom": [[5.451, 9.945, 13.046], [0.029, 0.477, 6.378], [4.346, 1.235, 11.066], [1.437, 1.074, 10.041], [0.359, 4.674, 5.738], [9.36, 2.525, 11.168], [9.82, 3.483, 7.76], [8.635, 1.242, 11.861], [0.684, 6.24, 7.948], [6.84, 9.742, 12.129], [0.181, 1.954, 5.726], [3.672, 9.9, 8.03], [10.294, 7.622, 10.149], [10.15, 7.222, 5.749], [4.252, 3.94, 9.673], [7.643, 7.976, 5.827], [10.31, 6.198, 9.308], [6.54, 6.491, 7.625], [8.519, 3.264, 5.458], [4.932, 0.019, 10.148], [1.427, 8.398, 12.238], [5.299, 6.483, 8.637], [2.772, 0.63, 7.428], [3.817, 4.444, 13.786], [8.284, 10.157, 11.54], [7.267, 3.893, 7.68], [9.726, 9.904, 8.898], [2.783, 5.567, 13.365], [4.418, 3.445, 8.129], [9.18, 8.419, 6.254], [9.658, 9.838, 5.578], [4.358, 3.107, 6.559], [4.987, 6.878, 5.547], [2.139, 1.494, 8.656], [0.097, 5.062, 12.009], [1.559, 10.446, 6.586], [2.687, 1.027, 11.103], [0.732, 6.16, 6.318], [6.57, 6.749, 6.037], [5.305, 8.021, 9.209], [3.713, 6.039, 6.209], [9.44, 8.628, 7.873], [3.912, 6.239, 7.813], [4.918, 2.666, 10.581], [4.259, 9.242, 9.398], [4.211, 8.922, 12.634], [8.556, 4.02, 8.635], [9.779, 0.637, 7.822], [4.868, 0.939, 12.59], [9.97, 6.528, 12.472], [2.232, 6.563, 5.816], [0.338, 2.085, 10.671], [5.342, 5.274, 9.74], [9.405, 9.141, 12.19], [8.429, 3.124, 9.982], [10.433, 7.956, 11.761], [7.074, 5.351, 5.387], [8.817, 5.601, 8.958], [9.579, 3.77, 12.236], [9.993, 3.36, 6.149], [0.363, 5.157, 10.424], [2.84, 4.214, 10.236], [3.708, 4.437, 5.861], [0.61, 10.164, 9.775], [3.584, 1.677, 6.47], [1.362, 4.802, 12.943], [7.146, 3.866, 6.055], [2.42, 6.59, 14.612], [3.081, 8.586, 10.302], [8.465, 10.004, 9.922], [3.018, 8.118, 11.857], [5.812, 2.971, 5.825], [2.52, 0.24, 18.967], [0.757, 6.574, 24.56], [7.761, 6.573, 24.553], [4.26, 10.454, 23.083], [6.01, 2.619, 24.183], [7.76, 10.456, 23.084], [6.01, 4.09, 22.791], [9.512, 6.618, 22.598], [9.509, 2.619, 24.19], [0.752, 2.712, 20.818], [4.228, 9.436, 19.403], [7.812, 5.475, 20.909], [0.772, 9.437, 19.382], [6.011, 6.617, 22.598], [9.511, 4.09, 22.799], [7.745, 9.405, 19.118], [2.501, 8.284, 18.924], [7.791, 2.738, 20.623], [6.047, 1.626, 20.408], [7.76, 5.204, 23.08], [7.756, 3.767, 24.611], [9.637, 5.508, 18.978], [0.76, 5.206, 23.086], [7.755, 4.235, 19.111], [4.251, 0.2, 20.967], [6.04, 2.987, 18.866], [0.774, 4.17, 19.412], [2.527, 1.641, 20.444], [4.23, 5.475, 20.904], [9.305, 1.433, 14.968], [2.507, 1.37, 22.601], [2.509, 9.342, 22.799], [9.487, 1.603, 20.414], [0.77, 5.456, 20.993], [9.615, 3.004, 18.876], [0.758, 10.457, 23.086], [6.012, 1.367, 22.6], [6.003, 6.85, 20.463], [2.506, 6.621, 22.602], [2.409, 5.509, 18.973], [4.26, 5.205, 23.082], [4.237, 7.995, 20.806], [4.262, 6.571, 24.556], [5.79, 9.86, 14.593], [9.509, 9.341, 22.794], [4.261, 3.764, 24.609], [4.277, 2.7, 20.64], [6.011, 9.339, 22.794], [4.276, 4.226, 19.155], [9.627, 8.254, 18.882], [4.394, 4.344, 17.175], [0.759, 1.324, 24.561], [7.756, 7.987, 20.575], [9.513, 6.854, 20.449], [2.51, 2.618, 24.186], [0.748, 0.196, 20.946], [7.758, 9.015, 24.611], [0.757, 9.016, 24.611], [0.773, 7.985, 20.789], [7.622, 8.979, 17.008], [2.511, 6.841, 20.464], [2.509, 7.869, 24.187], [4.26, 9.014, 24.61], [0.76, 3.767, 24.613], [9.527, 0.215, 18.919], [7.76, 1.324, 24.56], [5.869, 8.245, 18.896], [4.259, 1.322, 24.555], [2.51, 4.091, 22.797], [9.509, 1.37, 22.604], [6.01, 7.867, 24.183], [9.509, 7.868, 24.184], [1.631, 1.95, 13.783], [2.441, 3.024, 18.924], [6.049, 5.498, 19.035], [5.614, 7.986, 16.206], [8.401, 10.413, 15.896], [7.898, 4.476, 17.048], [9.892, 6.736, 16.245], [5.941, 0.224, 18.927], [8.626, 2.972, 16.057], [3.704, 5.786, 16.026], [3.259, 6.542, 12.112], [7.757, 0.196, 20.866], [6.342, 4.79, 12.568], [4.99, 1.764, 16.277]]}, "structure_after_r2SCAN": {"cell_angstrom": [10.5, 10.5, 30.0], "elements": "Si Si Si Si O Si O O O O O O O O Si O Si O O O O Si Si O Si O Si Si O Si O Si O O Si O O Si Si O Si O O O Si O Si O O O O O O O O Si O O O Si O O O O O O Si O O O Si O O O O Hf Hf Hf O O Hf O Hf O Hf O O Hf O O Hf Hf O O Hf Hf O O Hf Hf O O O O Hf O O Hf O Hf O O Hf O O O O O O O Hf O O O O Hf Hf O O O O O Hf Hf O O O O O O O O Hf Hf Cs O O Hg Hg O Cs O Hg Hg O O Cs Cs", "tags": "10110101010010101001100110010000001010010001110011011111001011010101111012222222211112211112212111111122111221212121221211121121221112221212222211111111111111", "positions_angstrom": [[5.467, 9.934, 12.938], [0.029, 0.477, 6.378], [4.392, 1.243, 10.994], [1.456, 1.077, 10.056], [0.359, 4.674, 5.738], [9.387, 2.52, 11.178], [9.82, 3.483, 7.76], [8.65, 1.224, 11.882], [0.684, 6.24, 7.948], [6.886, 9.681, 12.133], [0.181, 1.954, 5.726], [3.672, 9.9, 8.03], [10.31, 7.607, 10.142], [10.15, 7.222, 5.749], [4.271, 3.931, 9.682], [7.643, 7.976, 5.827], [10.32, 6.18, 9.303], [6.54, 6.491, 7.625], [8.519, 3.264, 5.458], [4.988, -0.004, 10.127], [1.441, 8.42, 12.243], [5.299, 6.483, 8.637], [2.772, 0.63, 7.428], [4.053, 4.499, 13.466], [8.325, 10.142, 11.534], [7.267, 3.893, 7.68], [9.726, 9.904, 8.898], [2.896, 5.52, 13.139], [4.418, 3.445, 8.129], [9.18, 8.419, 6.254], [9.658, 9.838, 5.578], [4.358, 3.107, 6.559], [4.987, 6.878, 5.547], [2.139, 1.494, 8.656], [0.167, 5.014, 11.975], [1.559, 10.446, 6.586], [2.743, 1.022, 11.082], [0.732, 6.16, 6.318], [6.57, 6.749, 6.037], [5.301, 8.01, 9.233], [3.713, 6.039, 6.209], [9.44, 8.628, 7.873], [3.912, 6.239, 7.813], [5.01, 2.64, 10.512], [4.27, 9.248, 9.377], [4.236, 8.902, 12.596], [8.556, 4.02, 8.635], [9.779, 0.637, 7.822], [4.949, 0.933, 12.516], [10.059, 6.495, 12.46], [2.232, 6.563, 5.816], [0.354, 2.085, 10.671], [5.366, 5.27, 9.722], [9.418, 9.1, 12.189], [8.448, 3.108, 9.981], [10.467, 7.932, 11.745], [7.074, 5.351, 5.387], [8.817, 5.601, 8.958], [9.579, 3.792, 12.214], [9.993, 3.36, 6.149], [0.397, 5.13, 10.39], [2.901, 4.173, 10.336], [3.708, 4.437, 5.861], [0.604, 10.171, 9.785], [3.584, 1.677, 6.47], [1.454, 4.73, 12.874], [7.146, 3.866, 6.055], [2.548, 6.51, 14.439], [3.055, 8.665, 10.273], [8.466, 9.992, 9.922], [3.008, 8.145, 11.8], [5.812, 2.971, 5.825], [3.401, 0.768, 18.584], [1.637, 7.119, 24.171], [8.64, 7.119, 24.164], [5.14, 11.0, 22.693], [6.889, 3.165, 23.794], [8.639, 11.002, 22.695], [6.889, 4.635, 22.401], [10.391, 7.164, 22.208], [10.388, 3.164, 23.8], [1.628, 3.284, 20.455], [5.052, 9.992, 19.016], [8.67, 6.037, 20.516], [1.669, 9.954, 19.022], [6.89, 7.163, 22.208], [10.39, 4.636, 22.41], [8.742, 10.037, 18.725], [3.357, 8.801, 18.545], [8.664, 3.284, 20.253], [6.919, 2.136, 20.043], [8.64, 5.75, 22.691], [8.635, 4.312, 24.221], [10.485, 6.042, 18.602], [1.64, 5.752, 22.696], [8.631, 4.744, 18.751], [5.119, 0.765, 20.574], [6.918, 3.459, 18.473], [1.646, 4.708, 19.036], [3.394, 2.182, 20.075], [5.103, 6.014, 20.503], [10.501, 2.009, 14.711], [3.386, 1.916, 22.211], [3.388, 9.888, 22.41], [10.38, 2.165, 20.061], [1.638, 6.023, 20.586], [10.497, 3.53, 18.491], [1.637, 11.002, 22.697], [6.891, 1.912, 22.211], [6.852, 7.324, 20.074], [3.385, 7.166, 22.213], [3.296, 6.03, 18.594], [5.139, 5.751, 22.692], [5.161, 8.546, 20.387], [5.141, 7.117, 24.167], [5.753, 9.947, 14.515], [10.388, 9.887, 22.405], [5.14, 4.31, 24.219], [5.156, 3.242, 20.258], [6.89, 9.884, 22.404], [5.151, 4.721, 18.79], [10.524, 8.799, 18.507], [5.238, 4.805, 16.795], [1.638, 1.87, 24.172], [8.522, 8.525, 20.021], [10.37, 7.391, 20.062], [3.389, 3.164, 23.797], [1.633, 0.761, 20.546], [8.638, 9.561, 24.221], [1.636, 9.562, 24.222], [1.646, 8.531, 20.422], [8.554, 9.704, 16.653], [3.387, 7.371, 20.083], [3.388, 8.415, 23.798], [5.14, 9.559, 24.221], [1.639, 4.312, 24.224], [10.432, 0.776, 18.524], [8.639, 1.87, 24.17], [6.49, 8.635, 18.193], [5.138, 1.868, 24.166], [3.389, 4.637, 22.408], [10.388, 1.915, 22.214], [6.889, 8.413, 23.794], [10.388, 8.414, 23.794], [2.688, 2.084, 14.079], [3.296, 3.54, 18.542], [6.922, 5.973, 18.65], [6.18, 9.063, 16.263], [9.549, 11.045, 15.633], [8.736, 4.944, 16.674], [10.431, 7.294, 15.866], [6.838, 0.658, 18.59], [9.731, 3.546, 15.747], [3.868, 5.802, 15.772], [3.253, 6.569, 11.926], [8.678, 0.754, 20.47], [6.572, 5.286, 12.375], [6.27, 2.461, 15.814]]}, "run_times": ["melt and quench of 2 cells with the learned potential PET-MAD, 64 runs (158 atoms): 2,548 to 8,130 s each on 4 vCPUs (AMD EPYC, Intel Xeon).", "r²SCAN relaxation, 119 runs (158 atoms): 164 to 1,508 s each on 16 vCPUs (AMD EPYC, Intel Xeon).", "HSE06 single point, 3 runs (158 atoms): 474 to 675 s each on 16 vCPUs (AMD EPYC)."]}